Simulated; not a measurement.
{"formula": "Na2ZnGe2Se6", "space_group": "I4/mcm", "property": "the band gap in LAK, TASK, mTASK or HLE17, semilocal stand-ins for a hybrid", "method": {"name": "a meta-GGA made for gaps, starting from the crystal as relaxed in r²SCAN+rVV10", "program": "VASP 6.6.1", "settings": {"functional": "HLE17"}, "run_in": "HLE17", "in_general": "Each meta-GGA is self-consistent on the ground state's structure and magnetic order, without spin–orbit coupling. Against measured gaps, our mean signed errors for s–p semiconductors and for insulators over 4.5 eV were: TASK +0.1 and −0.5 eV, mTASK +0.4 and +0.5, LAK −0.2 and −2.4, HLE17 −0.3 and −1.7, and r²SCAN −0.6 and −2.5. All were low for oxides with empty d shells, and TASK averaged −0.7 in oxides and fluorides. VASP gives the levels, and our own scripts find the band edges. Any check in GPAW calls Libxc through a wrapper of our own for LAK and HLE17, and makes some of its PAW files afresh.", "caveats": ["HLE17's authors scaled its exchange and correlation empirically, partly to match semiconductors' measured band gaps, and this crystal may have been among those used."]}, "values": {"band_gap_in_HLE17_in_eV": 1.75, "excess_of_the_least_direct_gap_over_the_band_gap_in_HLE17_in_eV": 0.07}, "structure": {"cell": {"a": 7.745, "c": 18.72}, "sites": [["Na", "8f", 0, 0, 0.1163], ["Zn", "4b", 0, 0.5, 0.25], ["Ge", "8g", 0, 0.5, 0.0857], ["Se", "8h", 0.164, 0.664, 0], ["Se", "16l", 0.1691, 0.6691, 0.3379]], "relaxed_in": "r²SCAN+rVV10", "starting_structure": "a measured one from the Crystallography Open Database"}, "notes_on_the_results": {"notes": ["Band gap in HLE17, by VASP, on the structure that r²SCAN+rVV10 gave: 1.75 eV, indirect, from a point near k = (0.22, 0.22, 0) to the zone-boundary point k = (0, 0, 1). The least direct gap is 1.81 eV, at the zone-boundary point k = (0, 0, 1). Here k is in the reciprocal axes of the conventional cell.", "Band gap in r²SCAN+rVV10 itself, by our DFT code in the ground state: 1.62 eV, indirect, from a point near k = (0.22, 0.22, 0) to the zone-boundary point k = (0, 0, 1)."]}, "run_times": {"this_calculation": ["VASP, HLE17 ground state and band-edge search (22 atoms, 3×3×3 k-mesh): 12 min on 16 vCPUs (AMD EPYC)."]}}